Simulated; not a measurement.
{"formula": "RbTlCeF6", "space_group": "P4_2nm", "property": "band gap", "method": {"name": "HSE06, without phonons or spin–orbit coupling, but for the values that name the coupling", "program": "dft", "known_error": "In our three tests on gaps that end in an empty f level, HSE06 without spin–orbit coupling lay 0 to 1.1 eV above the measured optical gap."}, "notes": ["HSE06's band edges were sought on its k-mesh, at points where the ground state's bands lie at or near their edges, and where its own levels pointed to a narrower gap. So a place that symmetry doesn't fix is usually taken from those bands, and is only rough.", "The change that spin–orbit coupling makes to the gap is from HSE06 made self-consistent with it.", "In our tests on five halides of Tl or Pb, HSE06's gap with the coupling was 0.4 to 1.0 eV narrower than the measured one.", "Coordinates of k are in the reciprocal axes of the conventional cell."], "values": {"band_gap_eV": 3.61, "gap_type": "direct", "valence_top_at": "near k = (0.33, 0.33, 0.5)", "conduction_bottom_at": "near k = (0.33, 0.33, 0.5)", "least_direct_gap_eV": 3.61, "band_gap_with_spin_orbit_eV": 3.51, "least_direct_gap_with_spin_orbit_eV": 3.51}, "structure": {"cell": {"a": 5.833, "c": 12.234}, "sites": [["Rb", "2a", 0, 0, 0], ["Tl", "2a", 0, 0, 0.328], ["Ce", "2a", 0, 0, 0.6661], ["F", "4c", 0.174, 0.174, 0.534], ["F", "4c", 0.1762, 0.1762, 0.7982], ["F", "4c", 0.236, 0.236, 0.1686]], "relaxed_in": "r²SCAN", "starting_structure": "a calculated one from the Alexandria database"}, "ground_state": {"method": "r²SCAN", "program": "dft", "energy_above_hull_meV_per_atom": 59, "band_gap_eV": 2.25, "band_gap_with_spin_orbit_eV": 2.16, "magnetic_order": "none"}, "notes_on_the_results": {"notes": ["The conduction bands are as low at M, to within 0.01 eV."]}, "run_times": {"this_property": ["HSE06 single point with band energies, 2 runs (18 atoms): 51 s (8 k-points, bands at 2 k-points) and 83 s (32 k-points, bands at 1 k-point) on 16 vCPUs (AMD EPYC).", "HSE06+SOC single point with band energies (18 atoms, 8 k-points, bands at 2 k-points): 5.5 min on 16 vCPUs (AMD EPYC).", "Together these used 2.0 vCPU-hours."]}}